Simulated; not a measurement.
{"series": "dissociative adsorption, as the site changes (reaction: Ge₂H₆(g) → GeH₃* + GeH₃*; crystal: Si; face: (001)-2×1; cover of the other sites: H; site's atoms: Si and Ge)", "what_changes": "the site", "about": "These values are gathered from the members' own records, and the series may have further members that aren't given here. A pair of members is compared in the methods that have both. The methods disagree on it if two put it in opposite orders, each by more than any stated margin, and it's otherwise too close to tell if one is within that margin. Signs are counted likewise. A percentage is null where the mean size is within the margin. Agreement between methods doesn't show that they're right.", "quantities": [{"quantity": "the barrier from the lowest earlier minimum on the surface to the saddle, in eV", "methods_and_checks": ["Plane-wave PAW DFT on slabs in the DFT code, with no zero-point terms. A learned potential proposed the structures, r²SCAN+rVV10 converged them, and any other method is a single point on those. This sort of step missed our check against measurements. Against 3 measured activation energies of hydrides' and HCl's sticking on Si(001) and Ge(001), with zero-point terms added and the lowest of our mechanisms for each, r²SCAN+rVV10 was off by 0.33 eV on average (98% of their mean size), and too low in each. On the same structures the error was 0.26 eV (77%) in HSE06-D3(BJ), 0.21 eV (62%) in rev-vdW-DF2, 0.19 eV (57%) in RPBE. An apparent activation energy of sticking is only a rough measure of the saddle's energy from the gas. RPBE has no dispersion term, so can put a state that dispersion binds, as it does a large adsorbed molecule, far too high. The methods' agreement is therefore also counted without it."], "members": [{"member": "at neighbouring atoms of two dimers in one row (bare Si and bare Ge)", "r²SCAN+rVV10": 0.57, "HSE06-D3(BJ)": 0.59, "rev-vdW-DF2": 0.58, "RPBE": 0.82}, {"member": "at the two atoms of one dimer (bare Si and bare Ge)", "note": "Its own record lists a doubt. Its reaction energy is for the product in which GeH₃ goes to the Ge atom and GeH₃ to the Si atom, and its other values are for a path on which GeH₃ goes to the Si atom and GeH₃ to the Ge atom.", "r²SCAN+rVV10": 0.74, "HSE06-D3(BJ)": 0.76, "rev-vdW-DF2": 0.69, "RPBE": 0.72, "ωB97M-V": 0.93}], "agreement": {"margin": 0.03, "all methods but RPBE": {"on_each_member's_sign": {"agree": 2, "disagree": 0}, "on_each_pair's_order": {"agree": 1, "disagree": 0}}, "all methods": {"on_each_member's_sign": {"agree": 2, "disagree": 0}, "on_each_pair's_order": {"agree": 0, "disagree": 1}}, "HSE06-D3(BJ) against r²SCAN+rVV10": {"on_each_member's_sign": {"agree": 2, "disagree": 0}, "on_each_pair's_order": {"agree": 1, "disagree": 0}, "mean_difference": 0.02, "mean_absolute_difference_as_percent_of_the_mean_size": 3.1, "mean_absolute_difference_in_changes_between_members_as_percent_of_their_mean_size": 0.0}, "rev-vdW-DF2 against r²SCAN+rVV10": {"on_each_member's_sign": {"agree": 2, "disagree": 0}, "on_each_pair's_order": {"agree": 1, "disagree": 0}, "mean_difference": -0.02, "mean_absolute_difference_as_percent_of_the_mean_size": 4.6, "mean_absolute_difference_in_changes_between_members_as_percent_of_their_mean_size": 35.3}, "RPBE against r²SCAN+rVV10": {"on_each_member's_sign": {"agree": 2, "disagree": 0}, "on_each_pair's_order": {"agree": 0, "disagree": 1}, "mean_difference": 0.115, "mean_absolute_difference_as_percent_of_the_mean_size": 20.6, "mean_absolute_difference_in_changes_between_members_as_percent_of_their_mean_size": 158.8}}}, {"quantity": "the largest rise on the whole way from the reactants to the products, any desorption included, in eV", "methods_and_checks": ["Plane-wave PAW DFT on slabs in the DFT code, with no zero-point terms. A learned potential proposed the structures, r²SCAN+rVV10 converged them, and any other method is a single point on those. This sort of step missed our check against measurements. Against 3 measured activation energies of hydrides' and HCl's sticking on Si(001) and Ge(001), with zero-point terms added and the lowest of our mechanisms for each, r²SCAN+rVV10 was off by 0.33 eV on average (98% of their mean size), and too low in each. On the same structures the error was 0.26 eV (77%) in HSE06-D3(BJ), 0.21 eV (62%) in rev-vdW-DF2, 0.19 eV (57%) in RPBE. An apparent activation energy of sticking is only a rough measure of the saddle's energy from the gas. RPBE has no dispersion term, so can put a state that dispersion binds, as it does a large adsorbed molecule, far too high. The methods' agreement is therefore also counted without it."], "members": [{"member": "at neighbouring atoms of two dimers in one row (bare Si and bare Ge)", "r²SCAN+rVV10": 0.57, "HSE06-D3(BJ)": 0.59, "rev-vdW-DF2": 0.58, "RPBE": 0.82}, {"member": "at the two atoms of one dimer (bare Si and bare Ge)", "note": "Its own record lists a doubt. Its reaction energy is for the product in which GeH₃ goes to the Ge atom and GeH₃ to the Si atom, and its other values are for a path on which GeH₃ goes to the Si atom and GeH₃ to the Ge atom.", "r²SCAN+rVV10": 0.74, "HSE06-D3(BJ)": 0.76, "rev-vdW-DF2": 0.69, "RPBE": 0.77, "ωB97M-V": 0.93}], "agreement": {"margin": 0.03, "all methods but RPBE": {"on_each_member's_sign": {"agree": 2, "disagree": 0}, "on_each_pair's_order": {"agree": 1, "disagree": 0}}, "all methods": {"on_each_member's_sign": {"agree": 2, "disagree": 0}, "on_each_pair's_order": {"agree": 0, "disagree": 1}}, "HSE06-D3(BJ) against r²SCAN+rVV10": {"on_each_member's_sign": {"agree": 2, "disagree": 0}, "on_each_pair's_order": {"agree": 1, "disagree": 0}, "mean_difference": 0.02, "mean_absolute_difference_as_percent_of_the_mean_size": 3.1, "mean_absolute_difference_in_changes_between_members_as_percent_of_their_mean_size": 0.0}, "rev-vdW-DF2 against r²SCAN+rVV10": {"on_each_member's_sign": {"agree": 2, "disagree": 0}, "on_each_pair's_order": {"agree": 1, "disagree": 0}, "mean_difference": -0.02, "mean_absolute_difference_as_percent_of_the_mean_size": 4.6, "mean_absolute_difference_in_changes_between_members_as_percent_of_their_mean_size": 35.3}, "RPBE against r²SCAN+rVV10": {"on_each_member's_sign": {"agree": 2, "disagree": 0}, "on_each_pair's_order": {"agree": 0, "disagree": 1}, "mean_difference": 0.14, "mean_absolute_difference_as_percent_of_the_mean_size": 21.4, "mean_absolute_difference_in_changes_between_members_as_percent_of_their_mean_size": 129.4}}}, {"quantity": "the saddle's energy from the gas, in eV", "methods_and_checks": ["Plane-wave PAW DFT on slabs in the DFT code, with no zero-point terms. A learned potential proposed the structures, r²SCAN+rVV10 converged them, and any other method is a single point on those. This sort of step missed our check against measurements. Against 3 measured activation energies of hydrides' and HCl's sticking on Si(001) and Ge(001), with zero-point terms added and the lowest of our mechanisms for each, r²SCAN+rVV10 was off by 0.33 eV on average (98% of their mean size), and too low in each. On the same structures the error was 0.26 eV (77%) in HSE06-D3(BJ), 0.21 eV (62%) in rev-vdW-DF2, 0.19 eV (57%) in RPBE. An apparent activation energy of sticking is only a rough measure of the saddle's energy from the gas. RPBE has no dispersion term, so can put a state that dispersion binds, as it does a large adsorbed molecule, far too high. The methods' agreement is therefore also counted without it."], "members": [{"member": "at neighbouring atoms of two dimers in one row (bare Si and bare Ge)", "r²SCAN+rVV10": 0.02, "HSE06-D3(BJ)": -0.13, "rev-vdW-DF2": -0.14, "RPBE": 0.71}, {"member": "at the two atoms of one dimer (bare Si and bare Ge)", "note": "Its own record lists a doubt. Its reaction energy is for the product in which GeH₃ goes to the Ge atom and GeH₃ to the Si atom, and its other values are for a path on which GeH₃ goes to the Si atom and GeH₃ to the Ge atom.", "r²SCAN+rVV10": 0.19, "HSE06-D3(BJ)": 0.05, "rev-vdW-DF2": 0.18, "RPBE": 0.77, "ωB97M-V": 0.29}], "agreement": {"margin": 0.03, "all methods but RPBE": {"on_each_member's_sign": {"agree": 1, "disagree": 0, "too_close_to_tell": 1}, "on_each_pair's_order": {"agree": 1, "disagree": 0}}, "all methods": {"on_each_member's_sign": {"agree": 1, "disagree": 1}, "on_each_pair's_order": {"agree": 1, "disagree": 0}}, "HSE06-D3(BJ) against r²SCAN+rVV10": {"on_each_member's_sign": {"agree": 1, "disagree": 0, "too_close_to_tell": 1}, "on_each_pair's_order": {"agree": 1, "disagree": 0}, "mean_difference": -0.145, "mean_absolute_difference_as_percent_of_the_mean_size": 138.1, "mean_absolute_difference_in_changes_between_members_as_percent_of_their_mean_size": 5.9}, "rev-vdW-DF2 against r²SCAN+rVV10": {"on_each_member's_sign": {"agree": 1, "disagree": 0, "too_close_to_tell": 1}, "on_each_pair's_order": {"agree": 1, "disagree": 0}, "mean_difference": -0.085, "mean_absolute_difference_as_percent_of_the_mean_size": 81.0, "mean_absolute_difference_in_changes_between_members_as_percent_of_their_mean_size": 88.2}, "RPBE against r²SCAN+rVV10": {"on_each_member's_sign": {"agree": 1, "disagree": 0, "too_close_to_tell": 1}, "on_each_pair's_order": {"agree": 1, "disagree": 0}, "mean_difference": 0.635, "mean_absolute_difference_as_percent_of_the_mean_size": 604.8, "mean_absolute_difference_in_changes_between_members_as_percent_of_their_mean_size": 64.7}}}, {"quantity": "the adsorption energy, in eV", "methods_and_checks": ["Plane-wave PAW DFT on slabs in the DFT code, with no zero-point terms. A learned potential proposed the structures, r²SCAN+rVV10 converged them, and any other method is a single point on those. This sort of step missed our check against measurements. Against 3 measured activation energies of hydrides' and HCl's sticking on Si(001) and Ge(001), with zero-point terms added and the lowest of our mechanisms for each, r²SCAN+rVV10 was off by 0.33 eV on average (98% of their mean size), and too low in each. On the same structures the error was 0.26 eV (77%) in HSE06-D3(BJ), 0.21 eV (62%) in rev-vdW-DF2, 0.19 eV (57%) in RPBE. An apparent activation energy of sticking is only a rough measure of the saddle's energy from the gas. RPBE has no dispersion term, so can put a state that dispersion binds, as it does a large adsorbed molecule, far too high. The methods' agreement is therefore also counted without it."], "members": [{"member": "at neighbouring atoms of two dimers in one row (bare Si and bare Ge)", "r²SCAN+rVV10": -0.55, "HSE06-D3(BJ)": -0.72, "rev-vdW-DF2": -0.72, "RPBE": -0.11}, {"member": "at the two atoms of one dimer (bare Si and bare Ge)", "note": "Its own record lists a doubt. Its reaction energy is for the product in which GeH₃ goes to the Ge atom and GeH₃ to the Si atom, and its other values are for a path on which GeH₃ goes to the Si atom and GeH₃ to the Ge atom.", "r²SCAN+rVV10": -0.55, "HSE06-D3(BJ)": -0.7, "rev-vdW-DF2": -0.51, "RPBE": 0.05, "ωB97M-V": -0.64}], "agreement": {"margin": 0.03, "all methods but RPBE": {"on_each_member's_sign": {"agree": 2, "disagree": 0}, "on_each_pair's_order": {"agree": 0, "disagree": 0, "too_close_to_tell": 1}}, "all methods": {"on_each_member's_sign": {"agree": 1, "disagree": 1}, "on_each_pair's_order": {"agree": 0, "disagree": 0, "too_close_to_tell": 1}}, "HSE06-D3(BJ) against r²SCAN+rVV10": {"on_each_member's_sign": {"agree": 2, "disagree": 0}, "on_each_pair's_order": {"agree": 0, "disagree": 0, "too_close_to_tell": 1}, "mean_difference": -0.16, "mean_absolute_difference_as_percent_of_the_mean_size": 29.1, "mean_absolute_difference_in_changes_between_members_as_percent_of_their_mean_size": null}, "rev-vdW-DF2 against r²SCAN+rVV10": {"on_each_member's_sign": {"agree": 2, "disagree": 0}, "on_each_pair's_order": {"agree": 0, "disagree": 0, "too_close_to_tell": 1}, "mean_difference": -0.065, "mean_absolute_difference_as_percent_of_the_mean_size": 19.1, "mean_absolute_difference_in_changes_between_members_as_percent_of_their_mean_size": null}, "RPBE against r²SCAN+rVV10": {"on_each_member's_sign": {"agree": 1, "disagree": 1}, "on_each_pair's_order": {"agree": 0, "disagree": 0, "too_close_to_tell": 1}, "mean_difference": 0.52, "mean_absolute_difference_as_percent_of_the_mean_size": 94.5, "mean_absolute_difference_in_changes_between_members_as_percent_of_their_mean_size": null}}}, {"quantity": "the reaction energy, in eV", "methods_and_checks": ["Plane-wave PAW DFT on slabs in the DFT code, with no zero-point terms. A learned potential proposed the structures, r²SCAN+rVV10 converged them, and any other method is a single point on those. This sort of step missed our check against measurements. Against 3 measured activation energies of hydrides' and HCl's sticking on Si(001) and Ge(001), with zero-point terms added and the lowest of our mechanisms for each, r²SCAN+rVV10 was off by 0.33 eV on average (98% of their mean size), and too low in each. On the same structures the error was 0.26 eV (77%) in HSE06-D3(BJ), 0.21 eV (62%) in rev-vdW-DF2, 0.19 eV (57%) in RPBE. An apparent activation energy of sticking is only a rough measure of the saddle's energy from the gas. RPBE has no dispersion term, so can put a state that dispersion binds, as it does a large adsorbed molecule, far too high. The methods' agreement is therefore also counted without it."], "members": [{"member": "at neighbouring atoms of two dimers in one row (bare Si and bare Ge)", "r²SCAN+rVV10": -2.57, "HSE06-D3(BJ)": -2.83, "rev-vdW-DF2": -2.51, "RPBE": -1.85}, {"member": "at the two atoms of one dimer (bare Si and bare Ge)", "note": "Its own record lists a doubt. Its reaction energy is for the product in which GeH₃ goes to the Ge atom and GeH₃ to the Si atom, and its other values are for a path on which GeH₃ goes to the Si atom and GeH₃ to the Ge atom.", "r²SCAN+rVV10": -2.43, "HSE06-D3(BJ)": -2.64, "rev-vdW-DF2": -2.17, "RPBE": -1.54, "ωB97M-V": -2.57}], "agreement": {"margin": 0.03, "all methods but RPBE": {"on_each_member's_sign": {"agree": 2, "disagree": 0}, "on_each_pair's_order": {"agree": 1, "disagree": 0}}, "all methods": {"on_each_member's_sign": {"agree": 2, "disagree": 0}, "on_each_pair's_order": {"agree": 1, "disagree": 0}}, "HSE06-D3(BJ) against r²SCAN+rVV10": {"on_each_member's_sign": {"agree": 2, "disagree": 0}, "on_each_pair's_order": {"agree": 1, "disagree": 0}, "mean_difference": -0.235, "mean_absolute_difference_as_percent_of_the_mean_size": 9.4, "mean_absolute_difference_in_changes_between_members_as_percent_of_their_mean_size": 35.7}, "rev-vdW-DF2 against r²SCAN+rVV10": {"on_each_member's_sign": {"agree": 2, "disagree": 0}, "on_each_pair's_order": {"agree": 1, "disagree": 0}, "mean_difference": 0.16, "mean_absolute_difference_as_percent_of_the_mean_size": 6.4, "mean_absolute_difference_in_changes_between_members_as_percent_of_their_mean_size": 142.9}, "RPBE against r²SCAN+rVV10": {"on_each_member's_sign": {"agree": 2, "disagree": 0}, "on_each_pair's_order": {"agree": 1, "disagree": 0}, "mean_difference": 0.805, "mean_absolute_difference_as_percent_of_the_mean_size": 32.2, "mean_absolute_difference_in_changes_between_members_as_percent_of_their_mean_size": 121.4}}}]}